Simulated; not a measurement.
{"formula": "Y3Mn2Co7", "space_group": "R-3m", "property": "relaxed structure and formation energy", "method": {"name": "r²SCAN", "program": "dft", "known_error": "On magnetic metals in our tests, it missed measured formation enthalpies by 0.08 eV per atom and volumes by 2% on average. Its competing phases and elements may have used any of our builds. Put on one zero, their energies agreed within 0.13 meV per atom in nine of ten, but about one magnetic run in fifty ended in another state."}, "notes": ["A learned potential took the relaxation's first steps, and DFT finished it. No distortion of lower symmetry was looked for, except any that an order of spins or orbitals brings, so the crystal may be unstable against one.", "The hull is built from a list of measured and predicted phases of these elements, in the same method. Most of those were relaxed by a learned potential and then loosely by DFT, which in a few left the potential's cell as it was.", "In our tests the cohesive energies of 22 transition metals missed by 0.4 eV per atom on average, and a compound carries its elements' errors in proportion.", "The states at the Fermi level are averaged over about 0.1 eV.", "A label such as Y1 counts that element's sites, in the structure's order.", "The formation energy is relative to hcp Y (ferromagnetic in r²SCAN, unlike the real metal; the moments lower that metal by about 40 meV per Y atom), antiferromagnetic δ-Mn (lower in r²SCAN than its usual form) and ferromagnetic fcc Co (lower in r²SCAN than its usual form).", "Our list of phases has no other structure of this formula, so none was compared.", "r²SCAN puts the magnetic metals Cr, Fe and Co too low in energy beside many of their compounds, so one that has been made can seem unstable, most of all where that element is among its competing phases. In our tests, the formation energies of CoSb, Co₂P, Zr₂Co, HfCo₂, FeGe, FeSi and Cr₃Si lay about 0.1 to 0.2 eV per atom above measured ones, but those of Pt's alloys with Cr or Fe (CrPt₃, FePt, FePt₃ and Fe₃Pt) lay about as far below.", "r²SCAN can give a metal moments that are too large, or that the real one lacks, and can choose the wrong order."], "structure": {"cell": {"a": 5.138, "c": 23.871}, "sites": [["Y", "3a", 0, 0, 0], ["Y", "6c", 0, 0, 0.1406], ["Mn", "6c", 0, 0, 0.3326], ["Co", "3b", 0, 0, 0.5], ["Co", "18h", 0.1677, 0.8323, 0.2487]], "relaxed_in": "r²SCAN", "before_relaxation": {"source": "a calculated one from the Alexandria database", "space_group": "R-3m", "cell": {"a": 5.112, "c": 23.521}, "sites": [["Y", "3a", 0, 0, 0], ["Y", "6c", 0, 0, 0.1406], ["Mn", "6c", 0, 0, 0.3335], ["Co", "3b", 0, 0, 0.5], ["Co", "18h", 0.1665, 0.8335, 0.2517]]}}, "values": {"formation_energy_eV_per_atom": -0.122, "energy_above_hull_meV_per_atom": 35, "cohesive_energy_eV_per_atom": 4.45, "band_gap_eV": 0.0, "states_at_fermi_level_per_eV_per_atom": 0.6, "unenhanced_sommerfeld_coefficient_mJ_per_K2_per_mol_of_atoms": 1.41, "density_g_per_cm3": 7.2, "volume_Å3_per_atom": 15.16, "magnetic_order": "ferromagnetic", "kind_of_order_is_decided_in_this_method": true, "net_moment_μB_per_formula_unit": 15.42, "dimensions_of_bonding": 3, "is_polar": false, "nearest_neighbours_Å": {"Co–Co": 2.45, "Mn–Co": 2.5, "Y–Co": 2.9, "Y–Mn": 2.97}, "neighbours": {"Y1": "6 Mn at 2.97 Å, 12 Co at 3.27 Å and 2 Y at 3.36 Å", "Y2": "12 Co (6 at 2.90, 3 at 2.98 and 3 at 3.03 Å) and 4 Y (3 at 3.22 and 1 at 3.36 Å)", "Mn": "6 Co (3 at 2.50 and 3 at 2.51 Å), 3 Y at 2.97 Å and 3 Mn at 2.97 Å", "Co1": "6 Co at 2.45 Å and 6 Y at 3.03 Å [icosahedron]", "Co2": "5 Co (1 at 2.45, 2 at 2.55 and 2 at 2.59 Å), 2 Mn at 2.50 and 2.51 Å and 5 Y (2 at 2.90, 1 at 2.98 and 2 at 3.27 Å) [icosahedron]"}, "lowest_mixture_of_other_formulas": [{"formula": "Y3Co8", "space_group": "Im-3m", "share_of_atoms": 0.55, "formation_energy_eV_per_atom": -0.14, "structure_is_by_analogy": true}, {"formula": "Mn2Co", "space_group": "I4/mmm", "share_of_atoms": 0.25, "formation_energy_eV_per_atom": -0.227, "structure_is_from": "our own calculations"}, {"formula": "YCo", "space_group": "R-3m", "share_of_atoms": 0.2, "formation_energy_eV_per_atom": -0.116, "structure_is_from": "the Materials Project"}], "energy_above_that_mixture_meV_per_atom": 35}, "notes_on_the_results": {"notes": ["The relaxed crystal is itself among the listed phases, one from Alexandria."]}, "run_times": {"relaxation_and_ground_state": ["The learned potential PET-OMat, first guess at the structure, which DFT may not use (12 atoms): 12 s on 4 vCPUs (AMD EPYC).", "r²SCAN single point, 7 runs (12 atoms, spin-polarised): from 11 s (64 k-points) to 35 s (256 k-points, light settings) on 4 vCPUs (AMD EPYC), summing to 2.9 min.", "r²SCAN single point, 9 runs (spin-polarised): from 14 s (12 atoms, 500 k-points) to 43 s (24 atoms, 128 k-points, light settings) on 16 vCPUs (AMD EPYC), summing to 4.2 min.", "r²SCAN relaxation, 4 runs (spin-polarised): from 18 s (12 atoms, 256 k-points, 6 steps) to 1.7 min (24 atoms, 121 k-points, 12 steps) on 16 vCPUs (AMD EPYC), summing to 3.4 min.", "r²SCAN single point with band energies (12 atoms, 500 k-points, bands at 150 k-points, spin-polarised): 29 s on 16 vCPUs (AMD EPYC).", "Together these used 2.4 vCPU-hours."]}}